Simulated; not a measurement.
{"material": "amorphous Zr₅₀Hf₂₅Y₂₅ oxide", "nominal_atomic_percent": {"Hf": 8.7, "O": 65.22, "Y": 8.7, "Zr": 17.39}, "how_its_cells_were_made": "The learned potential PET-MAD-S 1.6 cooled 6 melts of about 100 atoms (starting temperature 4200 to 4500 K) at 93 to 890 K/ps, with its pressure corrected to DFT's, to 45% of their starting temperature, and then to 300 K in a few ps. VASP, in r²SCAN+rVV10 without spin, then relaxed each glass's atoms and volume at 0 K. Springs kept the hot anions from pairing. So fast a quench leaves more disorder than a real glass has, and the composition may really crystallise or unmix.", "cell": "Number 5 of 6. One cell's values scatter about the glass's.", "atoms_in_the_cell": {"Hf": 8, "O": 67, "Y": 10, "Zr": 18}, "structure": {"method": "A learned potential's quench, last relaxed in r²SCAN+rVV10 by our DFT code.", "cubic_cell_side_angstrom": 10.941, "positions_angstrom": {"Hf": [[4.19, 5.54, 8.14], [5.8, 1.35, 3.71], [8.48, 10.38, 9.02], [0.68, 8.65, 4.7], [7.11, 5.2, 1.7], [3.99, 7.73, 4.32], [4.11, 4.16, 2.68], [4.17, 6.78, 0.79]], "O": [[0.51, 3.98, 5.87], [5.61, 5.81, 6.72], [2.53, 9.7, 4.33], [7.66, 4.21, 5.78], [10.82, 2.33, 0.6], [7.29, 0.79, 8.12], [2.32, 0.55, 6.59], [3.85, 3.7, 9.25], [8.25, 8.55, 2.34], [0.63, 1.89, 8.16], [6.26, 9.74, 0.52], [2.23, 0.96, 2.4], [0.35, 7.35, 9.01], [9.07, 0.92, 10.38], [4.77, 2.26, 2.24], [8.09, 5.89, 3.43], [4.63, 10.84, 7.72], [2.59, 3.33, 3.93], [6.12, 7.09, 1.38], [6.04, 5.56, 9.19], [3.15, 7.31, 7.76], [8.81, 9.02, 10.49], [4.58, 8.03, 10.18], [3.12, 4.37, 6.83], [5.79, 3.09, 7.68], [0.57, 5.13, 3.46], [4.3, 1.66, 5.21], [6.07, 4.14, 3.37], [9.72, 0.11, 2.13], [0.58, 8.53, 2.69], [7.22, 9.71, 4.43], [0.45, 4.36, 9.13], [6.01, 7.46, 3.99], [4.11, 8.3, 2.39], [2.23, 7.75, 0.66], [10.5, 10.56, 8.61], [9.7, 5.43, 7.04], [10.41, 7.23, 0.9], [0.55, 0.96, 4.75], [3.03, 5.88, 10.02], [6.59, 9.32, 8.82], [8.15, 5.86, 0.22], [7.06, 1.18, 5.36], [0.94, 9.26, 6.65], [4.95, 10.63, 3.2], [0.71, 4.96, 0.71], [2.19, 1.83, 10.19], [7.79, 6.94, 5.97], [5.13, 4.83, 0.93], [8.64, 9.52, 7.14], [4.6, 8.83, 5.89], [9.87, 9.63, 4.69], [8.39, 3.69, 8.43], [4.19, 5.59, 4.44], [9.62, 2.82, 3.1], [7.51, 3.35, 0.79], [2.76, 3.4, 1.21], [3.62, 10.48, 0.44], [8.46, 6.9, 8.74], [0.64, 10.16, 0.3], [9.56, 1.85, 6.47], [2.99, 5.84, 2.21], [2.09, 7.05, 4.84], [5.09, 1.36, 10.23], [10.27, 7.15, 5.01], [2.78, 9.67, 9.01], [7.45, 1.13, 2.64]], "Y": [[2.32, 9.7, 1.89], [6.99, 7.66, 10.29], [6.51, 10.04, 6.58], [10.06, 5.89, 10.19], [6.09, 3.4, 9.96], [9.93, 7.73, 7.3], [3.84, 2.1, 7.53], [9.1, 0.7, 4.18], [9.65, 4.93, 4.73], [0.78, 3.06, 2.45]], "Zr": [[7.55, 5.52, 7.6], [8.85, 1.87, 1.29], [6.32, 5.59, 4.82], [1.0, 6.49, 1.97], [2.56, 0.91, 4.43], [2.18, 7.81, 9.54], [10.42, 3.57, 7.58], [0.31, 0.87, 10.15], [8.39, 8.09, 4.34], [7.49, 2.36, 6.93], [6.19, 9.15, 2.39], [2.05, 3.97, 10.31], [9.89, 9.22, 1.21], [2.15, 4.92, 5.15], [4.92, 10.15, 9.8], [0.23, 0.45, 6.82], [3.63, 1.49, 0.72], [3.09, 9.55, 7.03]]}}, "density": {"method": "The volume that VASP's r²SCAN+rVV10 gave after the learned potential's quench.", "known_error": "It was 4% from the measured density (root mean square) in 45 oxide glasses and dense films.", "g_per_cm3": 6.38}, "thermal_conductivity": {"method": "Calculated by the harmonic theory of Allen and Feldman, in r²SCAN+rVV10 without spin, by our plane-wave PAW DFT code. That relaxed the cell's atoms again at its volume, to 0.003 eV/Å, and found its force constants by perturbation theory, at 500 eV and Γ. They were interpolated to 4×4×4 wavevectors, with the long-ranged forces of the Born charges. A mode's diffusivity sums its couplings to the others by the heat flux, and we gave that sum's delta function a Gaussian's standard deviation of 1.1 meV, which is four spacings of the lower half of the modes. The modes have Bose–Einstein statistics, and the structure is frozen at every temperature. Anharmonicity, the long free paths of sound waves, any electrons' heat and a film's interfaces are left out.", "known_error": "It usually reads low, and it failed its check on films. For about 55 bulk oxide glasses at room temperature, it gave a median 0.8 of the measured value, and 0.65 to 1.1 for eight in ten. About a quarter of those were measured as diffusivities, which we multiplied by our own heat capacities. For 19 oxide and nitride films the median was 0.8 too, but that range was 0.5 to 1.6, and it predicted the changes between one laboratory's films no better than assuming none. In–Zn and In–Ga–Zn oxides read 0.45 to 0.75, and no oxide of Hf or Zr could be checked. Other temperatures are nearly unchecked, and the cold values can be much lower still, as Si₃N₄'s was at 100 K.", "at_300_k_w_per_m_k": 0.933, "along_x_y_and_z_at_300_k_w_per_m_k": [1.01, 0.858, 0.937], "by_temperature_w_per_m_k": {"100 K": 0.452, "150 K": 0.641, "200 K": 0.775, "250 K": 0.869, "300 K": 0.933, "400 K": 1.01, "500 K": 1.05, "600 K": 1.08}}, "dielectric_response": {"method": "Perturbation theory in r²SCAN+rVV10 by our DFT code, on a shifted 2×2×2 mesh, with the ions' part from the harmonic modes at Γ. One soft mode can dominate that part in a cell.", "known_error": "These weren't themselves checked against measurements. In 356 oxide cells both constants were a median 2% above those of a method in VASP, whose static constant erred by about 25% against measured oxides. That one was 1.6 to 1.8 times too high for five of nine films with much La or Zr, and only 0.4 to 0.6 of the four highest measured constants, those of Nb₂O₅, SrTa₂O₆, LaLuO₃ and a bismuth borate.", "electronic_dielectric_constant": 4.44, "static_dielectric_constant": 21.7, "mean_born_charges_e": {"Hf": 4.95, "O": -2.55, "Y": 3.94, "Zr": 5.08}}, "notes_on_the_results": {"remarks": ["3 of the 6 melts showed Bragg peaks at first, and ended amorphous only when cooled again, faster."]}, "run_times": ["r²SCAN+rVV10 relaxation, perturbation theory with a field and Allen–Feldman sums in our DFT code (103 atoms): 691 s on 16 vCPUs (AMD EPYC)."]}